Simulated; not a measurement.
{"formula": "SrHfGe2O7", "space_group": "C2", "property": "Pockels effect", "method": {"name": "r²SCAN perturbation theory for χ⁽²⁾, the Raman tensors, the Born charges and the vibrations at Γ, in a clamped cell at 0 K and at low optical frequency", "program": "The DFT code, with our own scripts for combining those by Veithen, Gonze and Ghosez's formula", "known_error": "In our tests on ten bulk crystals with gaps over 1.5 eV in r²SCAN, a main entry was typically 16% from the measured one and 0.6 to 1.3 times it, but three or four times off against films of AlN and GaN, and other entries were rougher."}, "notes": ["r is in Voigt's notation, with x along a, y along b and z normal to both. Symmetry gives the entries that aren't listed, and all change sign in the inverted crystal.", "Each largest value is over all polarisations of the light and directions of the field. The field's sense, which isn't given, is the one that makes r positive, and its parts' signs follow that.", "A field E changes the refractive index n by −n³rE/2.", "The electrons' and the ions' parts are given for the six largest entries only.", "The values leave out spin–orbit coupling.", "The remaining notes are on the crystal's structure and ground state.", "The gap in r²SCAN is typically 20 to 30% too narrow, by our tests."], "structure": {"cell": {"a": 7.2, "b": 8.835, "c": 4.846, "beta": 100.15}, "sites": [["Sr", "2a", 0, 0, 0], ["Hf", "2a", 0, 0.5949, 0], ["Ge", "4c", 0.2165, 0.2713, 0.4275], ["O", "2b", 0, 0.1935, 0.5], ["O", "4c", 0.1224, 0.7771, 0.2628], ["O", "4c", 0.1758, 0.439, 0.235], ["O", "4c", 0.2169, 0.6284, 0.7846]], "relaxed_in": "r²SCAN", "starting_structure": "a calculated one from the Open Quantum Materials Database"}, "values": {"largest_r_pm_per_V": 2.87, "largest_n3r_pm_per_V": 17.5, "largest_n3r_over_the_permittivity_along_the_field_pm_per_V": 1.47, "of_the_largest_r": {"light_polarised": "at θ = 41° from z and φ = 97° from x", "field": "at θ = 41° from z and φ = 136° from x", "electrons_part_pm_per_V": 0.39, "ions_part_pm_per_V": 2.48, "clamped_permittivity_along_the_field": 14.8, "vibrations_that_give_most": [{"frequency_cm-1": 59, "part_pm_per_V": 1.01, "kinetic_energy": "75% on Sr and 12% on Hf"}, {"frequency_cm-1": 224, "part_pm_per_V": 0.44, "kinetic_energy": "57% on O and 33% on Hf"}, {"frequency_cm-1": 185, "part_pm_per_V": 0.39, "kinetic_energy": "64% on O and 28% on Hf"}]}, "of_the_largest_n3r_over_the_permittivity": {"light_polarised": "at θ = 30° from z and φ = 132° from x", "field": "at θ = 70° from z and φ = 93° from x", "refractive_index": 1.818, "r_pm_per_V": 2.36, "electrons_part_pm_per_V": 0.38, "ions_part_pm_per_V": 1.98, "clamped_permittivity_along_the_field": 9.64, "vibrations_that_give_most": [{"frequency_cm-1": 185, "part_pm_per_V": 0.87, "kinetic_energy": "64% on O and 28% on Hf"}, {"frequency_cm-1": 462, "part_pm_per_V": 0.41, "kinetic_energy": "67% on O and 33% on Ge"}]}, "r_pm_per_V": {"r43": -2.17, "r32": -1.81, "r41": 1.47, "r52": 0.83, "r61": 0.8, "r22": -0.41, "r63": 0.36, "r12": -0.32}, "electrons_parts_pm_per_V": {"r43": -0.28, "r32": -0.29, "r41": 0.24, "r52": 0.24, "r61": 0.23, "r22": 0.09}, "ions_parts_pm_per_V": {"r43": -1.89, "r32": -1.52, "r41": 1.23, "r52": 0.6, "r61": 0.57, "r22": -0.51}, "refractive_indices_for_light_polarised": {"at θ = 28° from z and φ = 180° from x": 1.816, "along b": 1.832, "at θ = 62° from z and φ = 0° from x": 1.861}}, "ground_state": {"method": "r²SCAN", "program": "dft", "energy_above_hull_meV_per_atom": 10, "magnetic_order": "none"}, "notes_on_the_results": {"notes": ["The electrons' response keeps r²SCAN's own gap, which is about 4.5 eV on its k-mesh, though a mesh can miss the band edges. The cell is clamped, as above its acoustic resonances, so the part that a piezoelectric strain adds is left out.", "The product n³r is largest for about the same light and field as r."]}, "run_times": {"this_property": ["r²SCAN DFPT Raman tensors and χ⁽²⁾ with their ground state (11 atoms, 36 k-points, 80-point k-mesh for the density and further k-points of its own for the field's response): 81 s on 16 vCPUs (AMD EPYC).", "r²SCAN DFPT Γ-point phonons, permittivity and Born charges with their ground state (11 atoms, 64 k-points, further k-points of its own for the field's response): 31 s on 16 vCPUs (AMD EPYC).", "Together these used 30 vCPU-minutes."]}}